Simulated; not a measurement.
{"formula": "Zr4Ru3Cu", "space_group": "Pmmm", "property": "orbital make-up of the electronic states", "method": {"name": "r²SCAN, with Löwdin's projections of the states", "program": "our DFT code", "known_error": "In our tests on 61 crystals, our DFT code and VASP agreed within 0.05 eV on a centre and 1 point on a share nine times in ten, but another choice of orbitals often changes a share by 10 to 60% of itself, and typically moves a centre by 0.1 eV, or by 0.3 for an early metal's d and 0.7 for a metal's p."}, "notes": ["Our DFT code projects the states on free atoms' orbitals, made orthogonal by Löwdin's method, and our own script averages over energy, so counts and shares are approximate.", "A shell's centre is the mean energy of the middle 80% of its filled states, over all its element's atoms, and its marks are the means around their 10% and 90% points. Its count includes its share of the bonds, so a formally empty shell has one too.", "Energies are from the Fermi level, and states are counted down to −12 eV, or −17 for Zr 4d. A shell may have gaps between its marks, so its centre is a mean and needn't be a level. Weight in a distant band can pull a mark far out, and the centre too.", "Densities of states are of both spins, and are converged to about 5%, except beside narrow peaks and in dips. Those at the Fermi level are averaged over about 0.1 eV, so beside a steep edge they take in its tail.", "The rest of the states lies in shells that aren't named, such as most elements' outer s, or in no orbital, as between the atoms. Most metals' empty p shells aren't projected on, so their neighbours' counts and shares take in part of that weight."], "structure": {"cell": {"a": 3.247, "b": 4.612, "c": 9.253}, "sites": [["Zr", "1a", 0, 0, 0], ["Zr", "1c", 0, 0, 0.5], ["Zr", "2r", 0, 0.5, 0.2496], ["Ru", "1f", 0.5, 0.5, 0], ["Ru", "2s", 0.5, 0, 0.2492], ["Cu", "1h", 0.5, 0.5, 0.5]], "relaxed_in": "r²SCAN", "starting_structure": "a calculated one from the Alexandria database"}, "values": {"filled_shells": {"Zr 4d": {"electrons_per_atom": 3.0, "centre_eV": -2.62, "lower_mark_eV": -4.3, "upper_mark_eV": -0.5}, "Ru 4d": {"electrons_per_atom": 7.4, "centre_eV": -2.67, "lower_mark_eV": -4.1, "upper_mark_eV": -1.4}, "Cu 3d": {"electrons_per_atom": 9.7, "centre_eV": -3.32, "lower_mark_eV": -4.0, "upper_mark_eV": -2.2}}, "states_at_the_fermi_level_per_eV_per_atom": 0.49, "mean_states_per_eV_per_atom_in_ranges_from_the_fermi_level": {"−1.5 to 0 eV": 0.59, "−0.3 to 0 eV": 0.54, "0 to 0.3 eV": 0.46, "0 to 1.5 eV": 0.86}, "shares_at_the_fermi_level_percent": {"Zr 4d": 54, "Ru 4d": 19, "Cu 3d": 5, "the rest": 22}, "states_at_the_fermi_level_per_eV_per_atom_of_its_element": {"Zr 4d": 0.53, "Ru 4d": 0.24, "Cu 3d": 0.21}}, "ground_state": {"method": "r²SCAN", "program": "our DFT code", "energy_above_hull_meV_per_atom": 23, "magnetic_order": "none"}, "notes_on_the_results": {"notes": ["Within 1.5 eV of the Fermi level the density of states, per eV and atom and averaged over about 0.1 eV, is highest (1.51) at +1.45 eV. Within 1.5 eV of the Fermi level it is lowest (0.36) at +0.40 eV."]}, "run_times": {"this_property": ["Our DFT code, r²SCAN single point with density of states (8 atoms, 352 k-points, 1,960-point k-mesh for the density of states): 20 s on 16 vCPUs (AMD EPYC)."]}}